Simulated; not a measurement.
{"formula": "Sr2Pd3Ga4Ge", "space_group": "P-4m2", "property": "orbital make-up of the electronic states", "method": {"name": "r²SCAN, with Löwdin's projections of the states", "program": "our DFT code", "known_error": "In our tests on 61 crystals, our DFT code and VASP agreed within 0.05 eV on a centre and 1 point on a share nine times in ten, but another choice of orbitals often changes a share by 10 to 60% of itself, and typically moves a centre by 0.1 eV, or by 0.3 for an early metal's d and 0.7 for a metal's p."}, "notes": ["Our DFT code projects the states on free atoms' orbitals, made orthogonal by Löwdin's method, and our own script averages over energy, so counts and shares are approximate.", "A shell's centre is the mean energy of the middle 80% of its filled states, over all its element's atoms, and its marks are the means around their 10% and 90% points. Its count includes its share of the bonds, so a formally empty shell has one too.", "Energies are from the Fermi level, and states are counted down to −12 eV, or −17 for Ga 4s, Ga 4p, Ge 4s and Ge 4p. A shell may have gaps between its marks, so its centre is a mean and needn't be a level. Weight in a distant band can pull a mark far out, and the centre too.", "Densities of states are of both spins, and are converged to about 5%, except beside narrow peaks and in dips. Those at the Fermi level are averaged over about 0.1 eV, so beside a steep edge they take in its tail.", "The rest of the states lies in shells that aren't named, such as most elements' outer s, or in no orbital, as between the atoms. Most metals' empty p shells aren't projected on, so their neighbours' counts and shares take in part of that weight.", "The empty d shell of Sr is projected on for the shares, and not for the counts.", "The d shell of Sr is wide enough to take in part of the neighbours' states, so its weight at the Fermi level can be too high."], "structure": {"cell": {"a": 4.352, "c": 10.636}, "sites": [["Sr", "2g", 0, 0.5, 0.2497], ["Pd", "1a", 0, 0, 0], ["Pd", "2g", 0, 0.5, 0.6252], ["Ga", "1c", 0.5, 0.5, 0.5], ["Ga", "1d", 0, 0, 0.5], ["Ga", "2g", 0, 0.5, 0.8642], ["Ge", "1b", 0.5, 0.5, 0]], "relaxed_in": "r²SCAN", "starting_structure": "a calculated one from the Alexandria database"}, "values": {"filled_shells": {"Pd 4d": {"electrons_per_atom": 9.4, "centre_eV": -3.34, "lower_mark_eV": -4.6, "upper_mark_eV": -2.0}, "Ga 4s": {"electrons_per_atom": 1.3, "centre_eV": -6.32, "lower_mark_eV": -9.0, "upper_mark_eV": -1.5}, "Ga 4p": {"electrons_per_atom": 2.2, "centre_eV": -2.86, "lower_mark_eV": -6.9, "upper_mark_eV": -0.4}, "Ge 4s": {"electrons_per_atom": 1.4, "centre_eV": -8.53, "lower_mark_eV": -10.6, "upper_mark_eV": -2.5}, "Ge 4p": {"electrons_per_atom": 2.9, "centre_eV": -3.47, "lower_mark_eV": -7.3, "upper_mark_eV": -0.8}}, "states_at_the_fermi_level_per_eV_per_atom": 0.48, "mean_states_per_eV_per_atom_in_ranges_from_the_fermi_level": {"−1.5 to 0 eV": 0.42, "−0.3 to 0 eV": 0.48, "0 to 0.3 eV": 0.46, "0 to 1.5 eV": 0.38}, "shares_at_the_fermi_level_percent": {"Ga 4p": 46, "Sr 4d": 20, "Pd 4d": 15, "Ga 4s": 5, "Ge 4p": 5, "Ge 4s": 2, "the rest": 7}, "states_at_the_fermi_level_per_eV_per_atom_of_its_element": {"Sr 4d": 0.49, "Pd 4d": 0.24, "Ga 4s": 0.065, "Ga 4p": 0.55, "Ge 4s": 0.073, "Ge 4p": 0.25}}, "ground_state": {"method": "r²SCAN", "program": "our DFT code", "energy_above_hull_meV_per_atom": 53, "magnetic_order": "none"}, "notes_on_the_results": {"notes": ["Within 1.5 eV of the Fermi level the density of states, per eV and atom and averaged over about 0.1 eV, is highest (0.50) at −1.25 eV. Within 1.5 eV of the Fermi level it is lowest (0.31) at the upper end of that range."]}, "run_times": {"this_property": ["Our DFT code, r²SCAN single point with density of states, 2 runs (10 atoms, 256 k-points, 1,575-point k-mesh for the density of states): 34 to 39 s each on 16 vCPUs (AMD EPYC).", "Of these, the runs added for the analysis of the shells (methods run: r²SCAN) used 10 vCPU-minutes.", "Of these, the runs added for the analysis of the Fermi level (methods run: r²SCAN) used 9.1 vCPU-minutes.", "A calculation may also rest on runs that weren't added for it."]}}